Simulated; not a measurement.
{"formula": "Pb2V3O9", "space_group": "P1", "property": "band gap and magnetic moments under pressure", "method": {"name": "r²SCAN+U (U = 1 eV on V), from cells of slightly less and more volume with the shape and atoms relaxed, at 0 K", "program": "dft", "known_error": "In our tests of r²SCAN on nine mostly stiff crystals without moments, the gap's dE/d ln V was on average 1.0 eV from the measured one and its dE/dP 7 meV per GPa, though a soft crystal's error per GPa can be many times that, and those tests say nothing of a magnet's slopes."}, "notes": ["The slopes leave out spin–orbit coupling, which can change them.", "The remaining notes are on the crystal's structure and ground state.", "r²SCAN+U can choose the wrong magnetic order, or give one to a crystal that really has none.", "A U can give moments to a compound with one d electron that really has none, as it does the metal SrVO₃, and VO₂, whose ions really pair."], "structure": {"cell": {"a": 6.998, "b": 7.432, "c": 8.976, "alpha": 101.89, "beta": 103.27, "gamma": 116.12}, "sites": [["Pb", "1a", 0, 0, 0], ["Pb", "1a", 0.2332, 0.7165, 0.3355], ["Pb", "1a", 0.5862, 0.56, 0.1478], ["Pb", "1a", 0.817, 0.2656, 0.4792], ["V", "1a", 0.2634, 0.2267, 0.4022], ["V", "1a", 0.4053, 0.6627, 0.7296], ["V", "1a", 0.4149, 0.1733, 0.7514], ["V", "1a", 0.5569, 0.043, 0.0783], ["V", "1a", 0.8208, 0.7858, 0.5618], ["V", "1a", 1.0028, 0.4829, 0.9197], ["O", "1a", 0.0766, 0.023, 0.6564], ["O", "1a", 0.1165, 0.541, 0.7713], ["O", "1a", 0.195, 0.4681, 0.068], ["O", "1a", 0.23, 0.4302, 0.5124], ["O", "1a", 0.3892, 0.3135, 0.2745], ["O", "1a", 0.3812, 0.8487, 0.6691], ["O", "1a", 0.3873, 0.1078, 0.9503], ["O", "1a", 0.4276, 0.1573, 0.5309], ["O", "1a", 0.4512, 0.4145, 0.8135], ["O", "1a", 0.4373, 0.9556, 0.209], ["O", "1a", 0.5871, 0.8381, 0.9655], ["O", "1a", 0.6266, 0.7984, 0.4132], ["O", "1a", 0.7035, 0.7221, 0.707], ["O", "1a", 0.7428, 0.2498, 0.8276], ["O", "1a", 0.812, 0.2618, 0.1935], ["O", "1a", 0.867, 0.5977, 0.4632], ["O", "1a", 0.9625, 0.6748, 0.0192], ["O", "1a", 1.0086, 1.0069, 0.2853]], "relaxed_in": "r²SCAN+U (U = 1 eV on V)", "starting_structure": "a measured one from the Crystallography Open Database"}, "values": {"gap_slope_with_pressure_meV_per_GPa": -47.9, "gap_slope_with_log_volume_eV": 2.78, "least_direct_gap_slope_with_log_volume_eV": 2.77, "log_moment_slope_with_log_volume": 0.27, "hydrostatic_bulk_modulus_GPa": 58.0}, "ground_state": {"method": "r²SCAN+U", "program": "dft", "energy_above_hull_meV_per_atom": 2, "band_gap_eV": 1.57, "band_gap_with_spin_orbit_eV": 1.55, "magnetic_order": "antiferromagnetic"}, "notes_on_the_results": {"notes": ["With 2% less and more volume (steps of 0.02 in ln V), and the shape and atoms relaxed, in the same magnetic order, the pressure changes by +1.27 and −1.05 GPa, which is a bulk modulus of 58.0 GPa. Each 1% of volume changes a by 0.35%, b by 0.54% and c by 0.24%, and the angles too.", "The r²SCAN+U gap changes by −56 meV when squeezed and by +55 meV when stretched, so dE/d ln V is 2.78 eV and dE/dP is −47.9 meV per GPa.", "The gap stays direct, so the least direct gap has nearly the same slope.", "The integral of the spin density's size, which is 0.09 μB per atom, changes by −0.55% when squeezed and by +0.54% when stretched, so d ln m/d ln V is 0.27."]}, "run_times": {"this_property": ["r²SCAN+U relaxation in a fixed cell, 11 runs (56 atoms, 60 k-points, spin-polarised): from 3.2 min (4 steps) to 18 min (6 steps) on 16 vCPUs, summing to 92 min.", "r²SCAN+U single point with band energies, 3 runs (56 atoms, 60 k-points, spin-polarised): from 92 s (bands at 37 k-points) to 3.2 min (bands at 29 k-points) on 16 vCPUs, summing to 6.8 min.", "Together these used 26 vCPU-hours."]}}